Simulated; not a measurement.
{"formula": "Cu3SbS4", "space_group": "Pmn2_1", "property": "point defect", "of": {"defect": "Mg on Cu's site", "site": ["Cu", "4b", 0.2514, 0.3316, 0.499]}, "method": {"name": "HSE06 supercell at one k-point, with the atoms held where r²SCAN left them after a search in PBEsol, and corrected for its size", "program": "VASP 6.6.1, with our DFT code for the band gap and the permittivities, and pydefect 0.10.1 for the correction", "known_error": "Twenty donors' levels were 0.13 eV from measured ones on average, but the eight deeper than 0.1 eV were 0.3 off and the worst 1.2; those tests had no host whose gap r²SCAN closes."}, "notes": ["Charges from +1 to −1 were calculated, in a supercell of 64 atoms whose images lie 11.8 Å apart. There, at one mean-value k-point, away from Γ, VASP relaxed eleven defect structures with PBEsol, and then, with r²SCAN, the best at each charge that the defect held. A relaxation stops, often at its first step in the second functional, once it is predicted to gain under 4 meV more in the first or 8 meV in the second, and that gain is counted. One that runs out of steps may have up to 50 meV left. The size correction (after Kumagai and Oba) uses a static permittivity of 19 to 26 by axis, from our DFT code's perturbation theory with r²SCAN. That functional gives this crystal next to no gap, so the permittivity is a rough one, from a coarse k-mesh that avoids the points of high symmetry. Of two sites it is on the one that is lowest at a charge of +1, by 0.06 eV in PBEsol. Its other charges were started only there, and on another site its levels may differ.", "Only the nearest neighbours are listed, so longer bonds may be left out.", "The values leave out spin–orbit coupling.", "The remaining notes are on the crystal's structure and ground state.", "A real form can lie above another if it is made at high pressure or temperature. DFT can also misrank two forms, as r²SCAN puts rutile above anatase, and hcp Co above bcc.", "r²SCAN puts Cu's and Ag's filled d levels too high, so such a compound's gap is typically 0.6 to 1.1 eV too narrow, and can close."], "caution": "Some of these results are doubtful; see the notes after them.", "values": {"host_band_gap_eV": 0.47, "stable_charges": [1, 0], "further_charges_may_be_stable": true, "transition_levels": [{"charges": "+1/0", "above_valence_band_eV": null, "below_conduction_band_eV": null}]}, "structure": {"cell": {"a": 7.551, "b": 6.544, "c": 6.266}, "sites": [["Cu", "2a", 0, 0.1664, 0], ["Cu", "4b", 0.2514, 0.3316, 0.499], ["Sb", "2a", 0, 0.8333, 0.5026], ["S", "2a", 0, 0.1802, 0.6356], ["S", "2a", 0, 0.8324, 0.1145], ["S", "4b", 0.2388, 0.3428, 0.1352]], "relaxed_in": "r²SCAN", "starting_structure": "a calculated one from the Materials Project"}, "ground_state": {"method": "r²SCAN", "program": "our DFT code", "energy_above_hull_meV_per_atom": 21, "magnetic_order": "none"}, "notes_on_the_results": {"notes": ["VASP then ran HSE06 on two of the defect's structures and on the perfect cell, with the atoms held. Those are the states that were stable in r²SCAN or might become so, and the hybrid hasn't tested any other charge. The valence-band top is the perfect cell's highest level, moved by r²SCAN's step from its k-point to the true top, and the gap of 0.5 eV is HSE06's by our DFT code.", "As the Fermi level rises through the gap, the defect's charge goes from +1 to 0. (+1/0) isn't settled: at a charge of 0, not every starting structure settled in the search for a distortion that traps its electron. It isn't known whether the defect can turn negative.", "Counting from the valence-band top, the study from r²SCAN's energies, in the same gap, has (+1/0) not settled.", "At a charge of +1, it has 4 S at 2.44 Å, where Cu had 4 S at 2.28 to 2.31 Å.", "At a charge of 0, HSE06 leaves a force of 0.9 eV/Å, net of any in the perfect cell, on an atom of a localised state that misses being stable by 0.13 eV, so that state might gain up to some tenths of an eV by relaxing.", "At a charge of −1 the extra electrons spread widely from each of the search's usual starting structures that settled in PBEsol, whose conduction band lies too low. So four distorted starting structures were relaxed again at a k-point where that band lies 0.08 eV higher. None gave a settled structure with those electrons localised in the gap. A DX centre isn't ruled out.", "These further numbers aren't settled. By HSE06's own states, at +1 and 0, (+1/0) lies 0.13 eV inside the conduction band. The energy of so spread an electron depends on the cell. At its one k-point, the perfect crystal's lowest empty level lies 0.42 eV above the conduction-band bottom, and the electron gains up to 0.11 eV by exchange with itself.", "In r²SCAN the crystal's bands meet or nearly do, so its step to the valence-band top is rough.", "The remaining notes are on the crystal's structure and ground state.", "Another structure of this formula, a measured one (COD 9011133) in space group I-42m, lies 7 meV per atom below the crystal."]}, "run_times": {"this_property": ["Our DFT code, r²SCAN single point (16 atoms, 36 k-points): 13 s on 4 vCPUs (AMD EPYC).", "Our DFT code, HSE06 single point with band energies, 2 runs (16 atoms, 54 k-points, bands at 4 k-points): 3.1 to 3.6 min each on 16 vCPUs (AMD EPYC).", "Our DFT code, HSE06 single point (16 atoms, 54 k-points): 1.7 min on 16 vCPUs (AMD EPYC).", "Our DFT code, r²SCAN single point with band energies (16 atoms, 64 k-points, bands at 4 k-points): 17 s on 4 vCPUs (AMD EPYC).", "Our DFT code, r²SCAN DFPT permittivity and Born charges with their ground state (16 atoms, 36 k-points): 4.6 min on 16 vCPUs (AMD EPYC).", "Our DFT code, r²SCAN DFPT Γ-point phonons with their ground state (16 atoms, 36 k-points): 47 min on 16 vCPUs (AMD EPYC).", "pydefect, finite-size charge corrections, 11 runs: 2 to 4 s each on 4 vCPUs (AMD EPYC), summing to 28 s.", "Its runs, timed or not, include those on the perfect crystal, and the semilocal search for the defect's structures."]}}